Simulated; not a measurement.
{"formula": "C6H10Ag2I2N2S2", "space_group": "P-1", "property": "band gap under pressure", "method": {"name": "r²SCAN+rVV10, from cells of slightly less and more volume with the shape and atoms relaxed, at 0 K", "program": "dft", "known_error": "In our tests of r²SCAN on nine mostly stiff crystals without moments, the gap's dE/d ln V was on average 1.0 eV from the measured one and its dE/dP 7 meV per GPa, though a soft crystal's error per GPa can be many times that."}, "notes": ["Its molecules, chains or layers are only weakly bound to one another, so the modulus, and any slope per GPa, is rough.", "The slopes leave out spin–orbit coupling, which can change them.", "The remaining notes are on the crystal's structure and ground state.", "r²SCAN+rVV10 puts Cu's and Ag's filled d levels too high, so such a compound's gap is typically 0.6 to 1.1 eV too narrow, and can close."], "caution": "Some of these results are doubtful; see the notes after them.", "values": {"gap_slope_with_pressure_meV_per_GPa": -74.9, "gap_slope_with_log_volume_eV": 1.08, "least_direct_gap_slope_with_log_volume_eV": 0.82, "hydrostatic_bulk_modulus_GPa": 14.4}, "structure": {"cell": {"a": 8.15, "b": 9.271, "c": 9.596, "alpha": 103.75, "beta": 106.83, "gamma": 103.7}, "sites": [["Ag", "2i", 0.1145, 0.4391, 0.0888], ["Ag", "2i", 0.3246, 0.4512, 0.8684], ["C", "2i", 0.0156, 0.2276, 0.503], ["C", "2i", 0.0226, 0.0637, 0.2669], ["C", "2i", 0.0804, 0.6682, 0.4326], ["C", "2i", 0.2649, 0.9001, 0.7252], ["C", "2i", 0.3547, 0.8727, 0.6096], ["C", "2i", 0.3619, 0.6099, 0.4685], ["N", "2i", 0.0704, 0.863, 0.6442], ["N", "2i", 0.2591, 0.7131, 0.5006], ["H", "2i", 0.0301, 0.9537, 0.2868], ["H", "2i", 0.0544, 0.9619, 0.8549], ["H", "2i", 0.1597, 0.1431, 0.2995], ["H", "2i", 0.2863, 0.83, 0.802], ["H", "2i", 0.3195, 0.0241, 0.7964], ["H", "2i", 0.299, 0.4958, 0.4766], ["H", "2i", 0.3487, 0.9569, 0.5468], ["H", "2i", 0.3651, 0.5928, 0.3524], ["H", "2i", 0.4958, 0.8848, 0.6668], ["H", "2i", 0.4996, 0.6635, 0.5528], ["S", "2i", 0.0389, 0.5064, 0.7074], ["S", "2i", 0.2271, 0.2364, 0.6026], ["I", "2i", 0.2446, 0.7711, 0.117], ["I", "2i", 0.3701, 0.2878, 0.0904]], "relaxed_in": "r²SCAN+rVV10", "starting_structure": "a measured one from the Crystallography Open Database"}, "ground_state": {"method": "r²SCAN+rVV10", "program": "dft", "energy_above_hull_meV_per_atom": 181, "band_gap_eV": 1.27, "band_gap_with_spin_orbit_eV": 1.21, "magnetic_order": "none"}, "notes_on_the_results": {"notes": ["With 2% less and more volume (steps of 0.02 in ln V), and the shape and atoms relaxed, the pressure changes by +0.31 and −0.26 GPa, which is a bulk modulus of 14.4 GPa. Each 1% of volume changes a by 0.30%, b by 0.44% and c by 0.39%, and the angles too.", "The r²SCAN+rVV10 gap changes by −23 meV when squeezed and by +20 meV when stretched, so dE/d ln V is 1.08 eV and dE/dP is −74.9 meV per GPa.", "The least direct gap changes by −18 meV when squeezed and by +15 meV when stretched, so its dE/d ln V is 0.82 eV and its dE/dP is −56.6 meV per GPa.", "A slope of under 1 eV in the volume is within the method's error, so even its sign is unsure.", "The remaining notes are on the crystal's structure and ground state.", "Its volume ends 5% smaller than in the measured structure from which it began. The calculation leaves out thermal and zero-point expansion."]}, "run_times": {"this_property": ["r²SCAN+rVV10 relaxation in a fixed cell, 11 runs (48 atoms, 80 k-points): from 27 s (1 step) to 2.6 min (8 steps) on 16 vCPUs, summing to 15 min.", "r²SCAN+rVV10 single point with band energies, 3 runs (48 atoms, 18 k-points, bands at 64 k-points): 17 to 26 s each on 16 vCPUs, summing to 66 s.", "Together these used 4.3 vCPU-hours."]}}